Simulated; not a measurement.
{"formula": "NiCu", "space_group": "P6_3/mmc", "property": "Raman spectrum", "method": {"name": "harmonic modes at Γ, from force constants by displacements in r²SCAN", "program": "The DFT code, with our own scripts for the modes and their symmetries", "known_error": "In our tests on 8 metals, half of 23 measured Raman lines were met within 2.1%, but three were 13 to 15% off."}, "notes": ["The lines' areas aren't calculated.", "Scattering by magnons is left out.", "The k-points can move a metal's low modes far: in our tests a denser mesh raised one by half in one metal, and made a large imaginary one real in another."], "caution": "Some of these results are doubtful; see the notes after them.", "structure": {"cell": {"a": 2.478, "c": 8.193}, "sites": [["Ni", "2c", "1/3", "2/3", 0.25], ["Cu", "2a", 0, 0, 0]], "relaxed_in": "r²SCAN", "starting_structure": "a calculated one from the Alexandria database"}, "values": {"lines_allowed_by_symmetry": 1, "strongest_line_cm-1": 91, "strongest_line_percent_of_area": null, "strongest_line_efficiency_1e-9_per_cm_per_sr": null, "total_efficiency_1e-9_per_cm_per_sr": null, "lines": [{"frequency_cm-1": 91, "symmetry": "E2g", "kinetic_energy_and_motion": "Ni 100%"}], "optical_modes_by_where_symmetry_allows_them": {"Raman": "E2g", "infrared": "A2u + E1u", "neither Raman nor infrared": "B1g + B2u + E2u"}}, "ground_state": {"method": "r²SCAN", "program": "dft", "energy_above_hull_meV_per_atom": 49, "magnetic_order": "antiferromagnetic", "kind_of_order_is_decided_in_this_method": false}, "notes_on_the_results": {"notes": ["In r²SCAN the crystal has no gap, so any laser would be in resonance.", "A separate calculation of its harmonic spectrum, by frozen waves, found no imaginary mode at its own wavevectors.", "The remaining notes are on the crystal's structure and ground state.", "Another structure of this formula, one from the Materials Project in space group R-3m, lies 10 meV per atom below the crystal.", "The magnetic order is undecided, since the lowest states are too close to rank with confidence. DFT often gives a metal weak moments that the real one lacks, so this one's may not be real."]}, "run_times": {"this_property": ["r²SCAN finite-difference Γ-point phonons with their ground state (4 atoms, 5,408 k-points, spin-polarised): 6.1 min on 16 vCPUs (AMD EPYC)."]}}